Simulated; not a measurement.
{"formula": "Sc3Hf4", "space_group": "P6_3/m", "property": "plasma frequency and Fermi velocity", "method": {"name": "r²SCAN", "program": "The DFT code and BoltzTraP2 26.3.1", "known_error": "In our tests on 28 metals, its plasma frequencies missed the measured ones by 13% in the median and were mostly too high, most of all in the magnets Fe and FeSn, at 1.7 and 2.6 times the measured."}, "notes": ["BoltzTraP2 interpolated the bands from 3952 irreducible k-points. The sums over the Fermi surface are at 300 K, without spin–orbit coupling. The plasma frequency is Drude's, unscreened. All electrons are taken to have one mean free path λ, which isn't calculated. Correlations that make electrons heavier are left out."], "values": {"plasma_frequency_eV": 2.24, "rms_fermi_velocity_1e5_m_per_s": 2.05, "resistivity_times_mean_free_path_1e-16_ohm_m2": 21.9, "lowest_plasma_frequency_eV": 2.1, "highest_plasma_frequency_eV": 2.31, "resistivity_times_mean_free_path_along_best_axis_1e-16_ohm_m2": 21.4, "resistivity_times_mean_free_path_along_worst_axis_1e-16_ohm_m2": 22.9}, "structure": {"cell": {"a": 8.595, "c": 5.065}, "sites": [["Sc", "6h", 0.0503, 0.2457, 0.25], ["Hf", "2c", "1/3", "2/3", 0.25], ["Hf", "6h", 0.4856, 0.3862, 0.25]], "relaxed_in": "r²SCAN", "starting_structure": "a calculated one from the Alexandria database"}, "ground_state": {"method": "r²SCAN", "program": "dft", "energy_above_hull_meV_per_atom": 15, "magnetic_order": "none"}, "notes_on_the_results": {"notes": ["The plasma frequency is 2.31 eV in the ab plane and 2.10 along c, with a root mean square of 2.24. On their own k-mesh, these sums have 1.06 states per eV and atom at the Fermi level.", "The resistivity times λ is 21.4 × 10⁻¹⁶ Ω m² in the ab plane and 22.9 along c, with a harmonic mean of 21.9."]}, "run_times": {"this_property": ["r²SCAN single point with band energies, 15 runs (14 atoms, 200 k-points): from 14 s (bands at 84 k-points) to 3.4 min (bands at 988 k-points) on 16 vCPUs, summing to 18 min.", "BoltzTraP2, band interpolation and Boltzmann transport, 5 runs (14 atoms): from 4 s (15 bands, 40 irreducible k-points) to 17 s (18 bands, 1,425 irreducible k-points) on 4 vCPUs (AMD EPYC), summing to 34 s.", "BoltzTraP2, band interpolation and Boltzmann transport (14 atoms, 18 bands, 3,952 irreducible k-points): 69 s on 32 vCPUs (Intel Xeon).", "Together these used 5.4 vCPU-hours."]}}